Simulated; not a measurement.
{"formula": "Cu2HgO4", "space_group": "I4_1/a", "property": "phonon spectrum", "method": {"name": "harmonic phonons by finite displacements in r²SCAN", "program": "The DFT code for the forces and phonopy 4.13 for the interpolation, with our own scripts for the force constants and sums", "known_error": "In our tests of r²SCAN on insulators without moments, the highest optical frequency at Γ, without any longitudinal shift, was typically 1.3% from the measured one (91 crystals) and the entropy at 298 K 1.2% (62), with nine in ten within about 6 and 4%, but one soft polar mode was 30% too low."}, "notes": ["The force constants are from frozen waves at 4 distinct wavevectors, on a superlattice that is at least 11 Å across.", "The LO–TO splitting is from Born charges and ε∞ found by perturbation theory with r²SCAN.", "The sums over the modes are given whether or not the crystal survives to each temperature, and leave out anharmonicity and thermal expansion.", "An instability between the calculated wavevectors could be missed, as could a weak one to a uniform strain.", "The Debye temperature is that of a Debye spectrum with the same mean frequency, and can lie far from the usual one, which rests on the sound waves.", "The dispersion's lines are in the reciprocal axes of the conventional cell, and run from Γ up to the wave that doubles the primitive cell. A point with * is interpolated, which is least sure for the lowest branches, and can make a real mode imaginary. At ζ = 0 the longitudinal modes have their shift for that direction.", "Wavevectors q are in the reciprocal axes of the conventional cell.", "The values leave out spin–orbit coupling."], "caution": "The crystal's structure or ground state is in some doubt; see the notes after the results.", "structure": {"origin_choice": 2, "cell": {"a": 5.762, "c": 9.348}, "sites": [["Cu", "8c", 0, 0, 0], ["Hg", "4b", 0, 0.25, 0.625], ["O", "16f", 0.1367, 0.0211, 0.824]], "relaxed_in": "r²SCAN", "starting_structure": "a calculated one, made by putting other elements into a structure from the Materials Project or the Crystallography Open Database and relaxing it with the learned potential PET-OMat"}, "values": {"has_imaginary_modes": false, "highest_frequency_cm-1": 692, "optical_frequencies_at_gamma_cm-1": [91, 91, 99, 109, 116, 116, 165, 169, 189, 190, 198, 198, 200, 244, 244, 252, 273, 273, 328, 328, 353, 374, 381, 461, 461, 471, 499, 542, 561, 561, 575, 589, 607, 607, 651, 656, 666, 666, 692], "frequencies_at_zone_boundary_cm-1": {"q = (1/2, 0, 1/2)": [59, 68, 70, 70, 81, 103, 104, 115, 148, 150, 156, 168, 175, 199, 201, 211, 242, 244, 280, 290, 300, 319, 332, 341, 350, 360, 454, 469, 502, 505, 517, 525, 567, 585, 588, 619, 630, 656, 659, 664, 674, 680], "q = (0, 0, 1)": [60, 60, 78, 78, 88, 88, 105, 105, 123, 123, 160, 160, 204, 204, 214, 214, 238, 238, 304, 304, 306, 306, 331, 331, 341, 341, 476, 476, 506, 506, 526, 526, 537, 537, 618, 618, 642, 642, 673, 673, 674, 674], "q = (1/2, 1/2, 0)": [69, 69, 72, 72, 85, 85, 128, 128, 152, 152, 170, 170, 180, 180, 207, 207, 238, 238, 279, 279, 328, 328, 335, 335, 347, 347, 452, 452, 499, 499, 531, 531, 581, 581, 597, 597, 648, 648, 658, 658, 678, 678]}, "dispersion_cm-1": {"(ζ, 0, 0)": {"ζ = 0": [0, 0, 0, 91, 91, 99, 109, 116, 132, 165, 169, 189, 190, 198, 200, 200, 244, 244, 252, 273, 277, 328, 332, 353, 374, 381, 461, 461, 471, 499, 542, 561, 575, 575, 589, 607, 607, 651, 656, 666, 681, 692], "ζ = 1/2*": [51, 57, 72, 76, 82, 101, 107, 134, 140, 147, 151, 164, 186, 197, 200, 216, 246, 247, 273, 281, 303, 326, 334, 343, 347, 356, 461, 473, 478, 495, 533, 538, 567, 575, 598, 618, 624, 654, 656, 662, 678, 683], "ζ = 1": [60, 60, 78, 78, 88, 88, 105, 105, 123, 123, 160, 160, 204, 204, 214, 214, 238, 238, 304, 304, 306, 306, 331, 331, 341, 341, 476, 476, 506, 506, 526, 526, 537, 537, 618, 618, 642, 642, 673, 673, 674, 674]}, "(ζ, ζ, 0)": {"ζ = 0": [0, 0, 0, 91, 91, 99, 109, 116, 132, 165, 169, 189, 190, 198, 200, 200, 244, 244, 252, 273, 277, 328, 332, 353, 374, 381, 461, 461, 471, 499, 542, 561, 575, 575, 589, 607, 607, 651, 656, 666, 681, 692], "ζ = 1/4*": [42, 47, 74, 81, 85, 89, 122, 123, 127, 160, 168, 178, 186, 187, 188, 219, 245, 250, 258, 277, 296, 327, 333, 349, 359, 366, 455, 461, 487, 492, 532, 558, 573, 582, 587, 605, 624, 651, 654, 669, 675, 687], "ζ = 1/2": [69, 69, 72, 72, 85, 85, 128, 128, 152, 152, 170, 170, 180, 180, 207, 207, 238, 238, 279, 279, 328, 328, 335, 335, 347, 347, 452, 452, 499, 499, 531, 531, 581, 581, 597, 597, 648, 648, 658, 658, 678, 678]}, "(0, 0, ζ)": {"ζ = 0": [0, 0, 0, 91, 91, 99, 116, 116, 119, 165, 169, 189, 190, 198, 198, 200, 244, 244, 252, 273, 273, 328, 328, 353, 374, 383, 461, 461, 471, 499, 542, 561, 561, 575, 589, 607, 607, 651, 666, 666, 686, 692], "ζ = 1/2*": [41, 41, 83, 86, 86, 94, 128, 128, 128, 140, 147, 147, 152, 196, 201, 241, 244, 244, 280, 291, 291, 327, 333, 333, 353, 365, 466, 466, 482, 508, 541, 545, 545, 552, 612, 614, 614, 658, 670, 670, 678, 681], "ζ = 1": [60, 60, 78, 78, 88, 88, 105, 105, 123, 123, 160, 160, 204, 204, 214, 214, 238, 238, 304, 304, 306, 306, 331, 331, 341, 341, 476, 476, 506, 506, 526, 526, 537, 537, 618, 618, 642, 642, 673, 673, 674, 674]}}, "density_of_states": {"bin_width_cm-1": 40, "percent_of_modes": [1, 8, 8, 8, 9, 6, 5, 5, 11, 1, 0, 5, 5, 5, 6, 5, 11, 1]}, "mean_frequency_cm-1": 344, "mean_frequency_by_element_cm-1": {"Cu": 278, "Hg": 87, "O": 441}, "debye_temperature_of_the_mean_frequency_K": 659, "widest_gap_cm-1": 68, "branch_groups": [{"branches": 26, "range_cm-1": [0, 383], "kinetic_energy_percent": {"O": 39, "Cu": 38, "Hg": 23}}, {"branches": 16, "range_cm-1": [451, 692], "kinetic_energy_percent": {"O": 86, "Cu": 14}}], "zero_point_energy_meV_per_atom": 63.9, "vibrational_free_energy_meV_per_atom": {"50 K": 64, "100 K": 61, "200 K": 50, "298 K": 32, "600 K": -61, "1000 K": -240}, "vibrational_entropy_J_per_K_mol_atoms": {"50 K": 2.0, "100 K": 6.3, "200 K": 14.7, "298 K": 21.6, "600 K": 36.7, "1000 K": 48.8}, "isochoric_heat_capacity_J_per_K_mol_atoms": {"50 K": 3.9, "100 K": 8.8, "200 K": 15.5, "298 K": 19.3, "600 K": 23.2, "1000 K": 24.3}, "isochoric_specific_heat_at_298_K_J_per_g_K": 0.344, "mean_on_site_force_constant_N_per_m": {"Cu": 398, "Hg": 103, "O": 213}, "rms_displacement_along_one_axis_at_298_K_Å": {"Cu": 0.071, "Hg": 0.084, "O": 0.089}, "rms_displacement_along_one_axis_at_0_K_Å": {"Cu": 0.037, "Hg": 0.033, "O": 0.057}, "rms_displacement_by_axis_at_298_K_Å": {"Cu": {"c": 0.062, "perpendicular to c": 0.075}, "Hg": {"c": 0.079, "perpendicular to c": 0.086}, "O": {"c": 0.075, "perpendicular to c": 0.095}}}, "ground_state": {"method": "r²SCAN", "program": "dft", "energy_above_hull_meV_per_atom": 0, "magnetic_order": "none"}, "notes_on_the_results": {"notes": ["The optical frequencies at Γ are without the shift of the longitudinal modes, which takes none above the highest.", "The zone's boundary is listed only where a wave doubles the cell. The softest mode there has 82% of its kinetic energy on Hg, and moves the atoms mostly perpendicular to c. Hg moves furthest.", "The remaining notes are on the crystal's structure and ground state.", "Learned potentials relaxed some other structures of this formula and put them higher, and DFT didn't calculate them, so one may still be lower.", "In r²SCAN, a gap as narrow as this crystal's is often half the real one, or less."]}, "run_times": {"this_property": ["r²SCAN single point, 56 runs: from 11 s (14 atoms, 8×8×8 k-mesh) to 1.9 min (28 atoms, 256 k-points) on 16 vCPUs (AMD EPYC), summing to 57 min.", "r²SCAN DFPT permittivity and Born charges with their ground state (14 atoms, 245 k-points, further k-points of its own for the field's response): 26 s on 16 vCPUs (AMD EPYC).", "phonopy, phonon spectrum and thermal properties from given force constants (14 atoms): 5 s on 4 vCPUs (AMD EPYC).", "phonopy, phonon density of states from given force constants (14 atoms): 3 s on 4 vCPUs (AMD EPYC).", "phonopy, phonon dispersion from given force constants (14 atoms): 1 s on 4 vCPUs (AMD EPYC).", "Together these used 15 vCPU-hours."]}}